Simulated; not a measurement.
{"formula": "Ag4I2BrCl", "space_group": "I-42m", "property": "spin–orbit splittings at the band edges", "method": {"name": "r²SCAN with spin–orbit coupling", "program": "dft", "known_error": "In our tests on 11 semiconductors with no atom heavier than tellurium, r²SCAN's split-off energies were typically 5% under the measured ones (in Carrier and Wei, arXiv:cond-mat/0403409), while its gaps are usually too narrow, and its spin splittings have had only one test against measurement (Sakano et al., arXiv:1205.3005)."}, "notes": ["The bands, and so the gap, were made self-consistent with spin–orbit coupling, with no atom moved.", "Coordinates of k are in the reciprocal axes of the conventional cell.", "The remaining notes are on the crystal's structure and ground state.", "r²SCAN+rVV10 puts Cu's and Ag's filled d levels too high, so such a compound's gap is typically 1 to 2 eV too narrow, and can close.", "With spin–orbit coupling a gap in r²SCAN+rVV10 is usually too narrow, so it needn't be nearer the real one than the gap without."], "caution": "The crystal's structure or ground state is in some doubt; see the notes after the results.", "structure": {"cell": {"a": 7.102, "c": 8.903}, "sites": [["Ag", "8i", 0.2439, 0.2439, 0.3957], ["I", "4d", 0, 0.5, 0.25], ["Br", "2a", 0, 0, 0], ["Cl", "2b", 0, 0, 0.5]], "relaxed_in": "r²SCAN+rVV10", "starting_structure": "a calculated one from the Alexandria database"}, "values": {"r²SCAN_gap_without_the_coupling_eV": 1.78, "r²SCAN_gap_with_the_coupling_eV": 1.64, "valence_top_at": "near k = (0.25, 0, 0)", "conduction_bottom_at": "Γ", "valence_spin_splitting_meV": 220, "conduction_spin_splitting_meV": 0, "conduction_spin_splitting_coefficient_α_eV_Å": "under 0.05"}, "ground_state": {"method": "r²SCAN+rVV10", "program": "dft", "energy_above_hull_meV_per_atom": 51, "magnetic_order": "none"}, "notes_on_the_results": {"notes": ["Without the coupling, neither edge is a threefold level that lies clear of the other bands, so no split-off energy is given.", "Spins at the valence edge: the band's two branches lie 224 meV apart. The edge is a valley away from the k-points at which time reversal makes them meet, so it has no linear coefficient. Of such points the band comes nearest to the edge at Γ, 77 meV lower, near which its branches part by 2αk, with α of 0.59 eV Å across [0 0 1] and next to nothing along it.", "Spins at the conduction edge: the band's two branches lie within 1 meV of each other. Near Γ they have no splitting that is linear in k, or one with a coefficient under 0.05 eV Å. The fit gives about 0.038, which is too small to be resolved here.", "The remaining notes are on the crystal's structure and ground state.", "The crystal's relaxation moved far from the starting structure."]}, "run_times": {"this_property": ["r²SCAN single point, 2 runs (8 atoms): 11 s (75 k-points) and 18 s (192 k-points) on 4 vCPUs (Intel Xeon).", "r²SCAN single point with band energies, 2 runs (8 atoms, 75 k-points): 12 s (bands at 10 k-points) and 19 s (bands at 35 k-points) on 4 vCPUs (Intel Xeon).", "r²SCAN+SOC single point with band energies (8 atoms, 75 k-points, with a search for the band edges over many further k-points): 27 s on 16 vCPUs (AMD EPYC).", "Together these used 11 vCPU-minutes."]}}